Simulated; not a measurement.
{"series": "CHNC(CH3)NC* + O* → CNC(CH3)NC* + OH*, on the clean faces of conductors", "what_changes": "the face", "about": "These values are gathered from the members' own records, and the series may have further members that aren't given here. A pair of members is compared in the methods that have both. The methods disagree on it if two put it in opposite orders, each by more than any stated margin, and it's otherwise too close to tell if one is within that margin. Signs are counted likewise. A percentage is null where the mean size is within the margin. Agreement between methods doesn't show that they're right.", "quantities": [{"quantity": "the reaction's energy, in eV", "methods_and_checks": ["Plane-wave PAW DFT. rev-vdW-DF2 made the structures and vibrations, from starts that learned potentials proposed, and r²SCAN+rVV10, optB88-vdW and RPBE are single points on those structures. optB88-vdW is close kin to rev-vdW-DF2, so their agreement shows little, and RPBE has no dispersion, so it binds large fragments too weakly. A star marks what is adsorbed. Each fragment is alone in its cell on a clean face, where a film that grows is crowded and rough. Energies are electronic, with no zero-point energy unless they say so. Against 9 binding energies of H, O and small molecules on Ru, Rh and Ir, derived from measurements, the mean absolute error was 0.33 eV (29% of the mean size) in rev-vdW-DF2, 0.49 (43%) in r²SCAN+rVV10, 0.33 (29%) in optB88-vdW and 0.29 (25%) in RPBE. In rev-vdW-DF2, all of them were too strong. RPBE's error is mostly that of NH₃ and two alkanes, which it binds too weakly or not at all. In rev-vdW-DF2, 7 differences between them of over 0.2 eV (0.61 on average) were 25% off, and 100% had the right sign. So rev-vdW-DF2 missed our pass mark (0.2 eV and 25%, with differences under 50% off and 85% right in sign). Trends between faces are barely tested. No measured case had a halogen, a precursor or a large ligand, or was on Mo or a compound."], "members": [{"member": "Co(0001)", "rev-vdW-DF2": -0.24, "r²SCAN+rVV10": -0.47, "optB88-vdW": -0.24, "RPBE": -0.46}, {"member": "Ni(111)", "rev-vdW-DF2": -0.5, "r²SCAN+rVV10": -0.66, "optB88-vdW": -0.52, "RPBE": -0.67}, {"member": "Rh(111)", "rev-vdW-DF2": -0.04, "r²SCAN+rVV10": -0.1, "optB88-vdW": -0.03, "RPBE": -0.15}, {"member": "Ru(0001)", "rev-vdW-DF2": 0.48, "r²SCAN+rVV10": 0.48, "optB88-vdW": 0.48, "RPBE": 0.3}, {"member": "Ru(10-15)", "rev-vdW-DF2": -0.06, "r²SCAN+rVV10": -0.07, "optB88-vdW": -0.06, "RPBE": -0.21}], "agreement": {"margin": 0.05, "all methods but RPBE": {"on_each_member's_sign": {"agree": 4, "disagree": 0, "too_close_to_tell": 1}, "on_each_pair's_order": {"agree": 9, "disagree": 0, "too_close_to_tell": 1}}, "all methods": {"on_each_member's_sign": {"agree": 4, "disagree": 0, "too_close_to_tell": 1}, "on_each_pair's_order": {"agree": 9, "disagree": 0, "too_close_to_tell": 1}}, "r²SCAN+rVV10 against rev-vdW-DF2": {"on_each_member's_sign": {"agree": 4, "disagree": 0, "too_close_to_tell": 1}, "on_each_pair's_order": {"agree": 9, "disagree": 0, "too_close_to_tell": 1}, "mean_difference": -0.092, "mean_absolute_difference_as_percent_of_the_mean_size": 34.8, "mean_absolute_difference_in_changes_between_members_as_percent_of_their_mean_size": 28.2}, "optB88-vdW against rev-vdW-DF2": {"on_each_member's_sign": {"agree": 4, "disagree": 0, "too_close_to_tell": 1}, "on_each_pair's_order": {"agree": 9, "disagree": 0, "too_close_to_tell": 1}, "mean_difference": -0.002, "mean_absolute_difference_as_percent_of_the_mean_size": 2.3, "mean_absolute_difference_in_changes_between_members_as_percent_of_their_mean_size": 2.8}, "RPBE against rev-vdW-DF2": {"on_each_member's_sign": {"agree": 4, "disagree": 0, "too_close_to_tell": 1}, "on_each_pair's_order": {"agree": 9, "disagree": 0, "too_close_to_tell": 1}, "mean_difference": -0.166, "mean_absolute_difference_as_percent_of_the_mean_size": 62.9, "mean_absolute_difference_in_changes_between_members_as_percent_of_their_mean_size": 11.6}}}, {"quantity": "the barrier, as the rise from the reactants to the highest of them, the top and the products, in eV", "methods_and_checks": ["Plane-wave PAW DFT. rev-vdW-DF2 made the structures and vibrations, from starts that learned potentials proposed, and r²SCAN+rVV10, optB88-vdW and RPBE are single points on those structures. optB88-vdW is close kin to rev-vdW-DF2, so their agreement shows little, and RPBE has no dispersion, so it binds large fragments too weakly. A star marks what is adsorbed. Each fragment is alone in its cell on a clean face, where a film that grows is crowded and rough. Energies are electronic, with no zero-point energy unless they say so. Against 15 barriers of small molecules on Ru, Rh, Ir and NiAl, derived from measurements (three are those of functionals that match molecular beams, one of them RPBE), the mean absolute error was 0.41 eV (46% of the mean size) in rev-vdW-DF2, 0.50 (55%) in r²SCAN+rVV10, 0.35 (39%) in optB88-vdW and 0.16 (18%) in RPBE. On average rev-vdW-DF2 put the 7 from the gas 0.56 eV (77%) too low, the 5 splittings on the surface 0.29 eV (31%) too low and the 3 recombinations 0.28 eV (22%) too high. In rev-vdW-DF2, 29 differences between them of over 0.2 eV (0.87 on average) were 58% off, and 86% had the right sign. So rev-vdW-DF2 missed our pass mark (0.2 eV and 25%, with differences under 50% off and 85% right in sign). RPBE met it. Trends between faces are barely tested. No measured case had a halogen, a precursor or a large ligand, or was on Mo or a silicide."], "members": [{"member": "Co(0001)", "note": "The top changes the cell's moment by -3.8 μB in rev-vdW-DF2, but by -1.6 in r²SCAN+rVV10, so their magnetic states may differ.", "rev-vdW-DF2": 1.07, "r²SCAN+rVV10": 1.28, "optB88-vdW": 1.13, "RPBE": 1.0}, {"member": "Ni(111)", "rev-vdW-DF2": 1.06, "r²SCAN+rVV10": 1.01, "optB88-vdW": 1.1, "RPBE": 0.91}, {"member": "Rh(111)", "rev-vdW-DF2": 1.5, "r²SCAN+rVV10": 1.52, "optB88-vdW": 1.54, "RPBE": 1.54}, {"member": "Ru(0001)", "rev-vdW-DF2": 1.65, "r²SCAN+rVV10": 1.59, "optB88-vdW": 1.76, "RPBE": 1.84}, {"member": "Ru(10-15)", "rev-vdW-DF2": 1.59, "r²SCAN+rVV10": 1.7, "optB88-vdW": 1.58, "RPBE": 1.35}], "agreement": {"margin": 0.05, "all methods but RPBE": {"on_each_member's_sign": {"agree": 5, "disagree": 0}, "on_each_pair's_order": {"agree": 7, "disagree": 1, "too_close_to_tell": 2}}, "all methods": {"on_each_member's_sign": {"agree": 5, "disagree": 0}, "on_each_pair's_order": {"agree": 7, "disagree": 2, "too_close_to_tell": 1}}, "r²SCAN+rVV10 against rev-vdW-DF2": {"on_each_member's_sign": {"agree": 5, "disagree": 0}, "on_each_pair's_order": {"agree": 8, "disagree": 1, "too_close_to_tell": 1}, "mean_difference": 0.046, "mean_absolute_difference_as_percent_of_the_mean_size": 6.6, "mean_absolute_difference_in_changes_between_members_as_percent_of_their_mean_size": 41.2}, "optB88-vdW against rev-vdW-DF2": {"on_each_member's_sign": {"agree": 5, "disagree": 0}, "on_each_pair's_order": {"agree": 8, "disagree": 0, "too_close_to_tell": 2}, "mean_difference": 0.048, "mean_absolute_difference_as_percent_of_the_mean_size": 3.8, "mean_absolute_difference_in_changes_between_members_as_percent_of_their_mean_size": 15.3}, "RPBE against rev-vdW-DF2": {"on_each_member's_sign": {"agree": 5, "disagree": 0}, "on_each_pair's_order": {"agree": 8, "disagree": 1, "too_close_to_tell": 1}, "mean_difference": -0.046, "mean_absolute_difference_as_percent_of_the_mean_size": 10.0, "mean_absolute_difference_in_changes_between_members_as_percent_of_their_mean_size": 61.8}}}]}